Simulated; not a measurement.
{"formula": "Na3CuH4", "space_group": "Pmn2_1", "property": "orbital make-up of the electronic states", "method": {"name": "r²SCAN, with Löwdin's projections of the states", "program": "our DFT code", "known_error": "In our tests on 61 crystals, our DFT code and VASP agreed within 0.05 eV on a centre and 1 point on a share nine times in ten, but another choice of orbitals often changes a share by 10 to 60% of itself, and typically moves a centre by 0.1 eV, or by 0.3 for an early metal's d and 0.7 for a metal's p."}, "notes": ["Our DFT code projects the states on free atoms' orbitals, made orthogonal by Löwdin's method, and our own script averages over energy, so counts and shares are approximate.", "A shell's centre is the mean energy of the middle 80% of its filled states, over all its element's atoms, and its marks are the means around their 10% and 90% points. Its count includes its share of the bonds, so a formally empty shell has one too.", "Energies are from the valence-band top, and states are counted down to −12 eV. A shell may have gaps between its marks, so its centre is a mean and needn't be a level. Weight in a distant band can pull a mark far out, and the centre too.", "The shares of the highest filled and the lowest empty state are means over any states that are degenerate with them. Those within 0.3 eV can differ, since a flatter band nearby can outweigh that state.", "The remaining notes are on the crystal's structure and ground state.", "The gap in r²SCAN is typically 20 to 30% too narrow, by our tests."], "caution": "Some of these results are doubtful; see the notes after them.", "structure": {"cell": {"a": 6.771, "b": 5.904, "c": 5.4}, "sites": [["Na", "2a", 0, 0.1153, 0], ["Na", "4b", 0.2431, 0.3259, 0.498], ["Cu", "2a", 0, 0.8092, 0.4933], ["H", "2a", 0, 0.078, 0.5726], ["H", "2a", 0, 0.7895, 0.1943], ["H", "4b", 0.2057, 0.6933, 0.5875]], "relaxed_in": "r²SCAN", "starting_structure": "a calculated one from the Alexandria database"}, "values": {"filled_shells": {"Cu 3d": {"electrons_per_atom": 9.8, "centre_eV": -1.63, "lower_mark_eV": -3.5, "upper_mark_eV": -0.5}, "H 1s": {"electrons_per_atom": 1.5, "centre_eV": -3.14, "lower_mark_eV": -5.4, "upper_mark_eV": -0.5}}, "shares_within_0.3_eV_of_the_valence_band_top_percent": {"Cu 3d": 52, "H 1s": 42, "the rest": 6}, "shares_within_0.3_eV_of_the_conduction_band_bottom_percent": {"H 1s": 5, "Cu 3d": 2, "the rest": 94}, "shares_of_the_highest_filled_state_percent": {"Cu 3d": 50, "H 1s": 46, "the rest": 4}, "shares_of_the_lowest_empty_state_percent": {"H 1s": 1, "Cu 3d": 1, "the rest": 98}}, "ground_state": {"method": "r²SCAN", "program": "our DFT code", "energy_above_hull_meV_per_atom": 40, "magnetic_order": "none"}, "notes_on_the_results": {"notes": ["The rest of the states lies in shells that aren't named, such as most elements' outer s, or in no orbital, as between the atoms. At the conduction-band bottom it is so large that the named shells are a poor description. Most metals' empty p shells aren't projected on, so their neighbours' counts and shares take in part of that weight."]}, "run_times": {"this_property": ["Our DFT code, r²SCAN single point with density of states (16 atoms, 100 k-points, 800-point k-mesh for the density of states): 36 s on 16 vCPUs (Intel Xeon)."]}}